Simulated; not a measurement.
{"property": "core-level binding energies and their shifts (XPS)", "surface": "β-Si₃N₄(0001) with 6.0 NH₂ and 6.0 NH per nm²", "species": "What this step leaves on the surface.", "step": "Next cycle's ligand exchange, on β-Si₃N₄(0001) with 6.0 NH₂ and 6.0 NH per nm²: first HfCl₄ binds at N–H and loses Cl as HCl; then NH₃ replaces the grafted group's Cl with NH₂, releasing HCl (three times); and in this step TaCl₅ binds at the grafted group's N–H and loses Cl as HCl", "equation": "Hf–N–H* + TaCl₅ → Hf–N–TaCl₄* + HCl", "notation": "A star marks what is bound to the surface. The atoms before a grafted atom count the surface's hydrogens that its ligands have taken, and it may be bonded to more.", "molecules": ["HfCl₄, hafnium tetrachloride", "NH₃, ammonia", "TaCl₅, tantalum pentachloride", "HCl, hydrogen chloride"], "structure_from": "r²SCAN+rVV10 in our DFT code relaxed it, after a search with a learned potential. Nothing here shows that the step occurs, and the product may have lower forms.", "series": ["Core levels after a step on β-Si₃N₄(0001) with 6.0 NH₂ and 6.0 NH per nm², at a grafted M–NH₂: TaCl₅ binds at N–H and loses Cl as HCl, changing the hydroxide or amide that is grafted beneath"], "slab": "The slab was cut from the bulk crystal, with five atomic planes. Its lowest layers are held at the bulk's places, and their cut bonds are capped with H. Its top was annealed with the learned potential PET-MAD-S 1.6, and r²SCAN+rVV10 then chose among several forms. Here its cell has 45 Si, 72 N, 49 H, Hf, Ta and 4 Cl in all, on 1.50 nm², which makes 0.67 of the added species per nm². The crystal's own narrow channels run straight through the slab, to its held back.", "definition": "A binding energy is the energy that takes one electron out of that atom's core shell, with the other electrons relaxed and the nuclei held, as in the main line of an X-ray photoelectron spectrum (XPS). It counts from the clean face's vacuum level, with the substrate's own lines held where they are on the clean face, as spectra are aligned in practice. A measured spectrum counts from the sample's Fermi level, and so lies several eV lower, so it's the distances between the lines here, the substrate's included, that compare with one. A shift is this line less the other, so that a positive one is a higher binding energy. Its initial-state part is the change in the depth of the shell's Kohn–Sham level without a hole, and its final-state part is the rest, which is negative where the hole is better screened. Satellites, multiplets and vibrations are left out.", "method": "Plane-wave PAW DFT in VASP 6.6.1, in r²SCAN, HSE06 and PBEsol, all on that one structure, with a cutoff of 450 eV, real-space projectors, Gaussian smearing of 0.05 eV, the Γ point, and the Coulomb kernel cut off across the vacuum. The PAW files are Si_GW, N_GW, H, Hf_sv_GW, Ta_pv and Cl_GW. Each energy is the difference of two self-consistent total energies, with and without the hole (ΔSCF). The hole is spherical and has no spin, and the rest of the core is frozen. The runs have no spin. The electron leaves the slab. Our own classical correction turns the thin slab, with a hole in every cell, into a thick solid with one hole. It treats the hole as a charge in a layered dielectric (after Komsa and Pasquarello, Phys. Rev. Lett. 110, 095505, 2013), whose permittivity is the slab's own answer to a field in r²SCAN. With a hole the bands' fillings are held, with few or no empty bands, so VASP's warnings of too few bands and of their order are expected. The energy is minimised until a step gains under 3 meV, or for at most 16 steps (twice, if those still gain over 30), in PBEsol from the ground state's orbitals, and then in each other functional from the last one's. That aims at the state which grows out of the ground state, though where the hole pulls an empty level down, electrons can drift into it. Charges are Bader's, from critic2, and count the hole's own. They're only a rough guide to a shift, since a hole makes its atom's basin swell, and the border between two atoms of one element moves easily. So a species' gain of Bader electrons overstates what the hole draws from the slab, most of all where its atom is bonded to the surface. A bond here is a distance within about 0.4 Å of the sum of two covalent radii.", "scale": "The calculation gives only differences, so each functional is made to match one measured line of each element, which no shift depends on: Hf 4f7/2 at 14.2 eV from the Fermi level in hafnium (as given by the X-Ray Data Booklet), with HSE06 made to match r²SCAN on HfCl4 gas instead; Ta 4f7/2 at 21.6 eV from the Fermi level in tantalum (as given by the X-Ray Data Booklet), with HSE06 made to match r²SCAN on TaCl5 gas instead; Cl 2p3/2 at 207.39 eV in HCl gas (as given by Beach, 1985); N 1s at 405.52 eV in NH3 gas (as given by Jana and Herbert, 2023); Si 2p3/2 at 107.1 eV in SiH4 gas (our estimate from the 107.3 eV that Ozaki et al., 2016 give for Si 2p, which we take for the doublet's centre). ", "known_errors": "Our lab check was on OH, water and small molecules on oxides, half of them on TiO₂. r²SCAN missed 14 measured shifts between two lines of one element in one sample by 0.30 eV on average, or 11% of their mean size (HSE06 by 0.31 eV and PBEsol by 0.29 eV), and by 1.1 at most, and had the right sign in 14 of the 14 of 0.2 eV or more. It missed 4 distances between lines of unlike elements by 0.34 eV on average, or 0.16% (HSE06 by 0.26 eV and PBEsol by 0.53 eV), and by 0.5 at most. That met our own marks. It had no case like this one, with such a species on this sort of substrate, so these values' errors may be larger. A transition metal's own line in a compound is less sure: r²SCAN missed 6 measured shifts of Ti, Cr, Fe and Co between gases by 0.45 eV on average, or 18% (HSE06 by 0.30 eV). The scale of Hf and Ta is set in a metallic crystal, and carries over to other materials less well. On such scales r²SCAN's binding energies of gases were off from measurements by -0.1 to +0.1 eV for Sn, -1.2 to -0.3 eV for Ti, -1.1 to -0.3 eV for Cr, +0.3 to +0.4 eV for Fe and +0.2 to +0.9 eV for Co (at most 0.3%), and no other element was tested. A distance between such a line and another element's has that error too, and shifts between like compounds should be surer. On the molecules by which we chose the PAW files, r²SCAN's shifts differed on average from those of all-electron PySCF, whose whole core relaxes, by 0.04 eV for Hf (2%; 3 molecules; 0.25 eV in the final-state part alone), 0.19 eV for Ta (6%; 3 molecules; 0.07 eV in the final-state part alone), 0.09 eV for Cl (3%; 7 molecules; 0.03 eV in the final-state part alone), 0.04 eV for N (1%; 8 molecules; 0.02 eV in the final-state part alone) and 0.18 eV for Si (7%; 6 molecules; 0.11 eV in the final-state part alone). In tests on a few insulators and semiconductors, a line moved by 0.03 eV on average and 0.16 at most with the holes twice as far apart, at the same coverage (21 holes, in PBEsol); by 0.03 eV on average and 0.10 at most with a thicker slab (9 holes, in PBEsol); by 0.01 eV on average and 0.08 at most with a finer k-mesh (15 holes, in PBEsol); by 0.03 eV on average and 0.13 at most with a cutoff of 600 eV and exact projectors (9 holes, in r²SCAN). Between our thin slabs of one compound, the distance of the substrate's own lines from each other varies by up to about 0.4 eV (0.7 in SrTiO₃). No shift of a surface species from a free molecule was checked against measurements, and such a one also has the error of the face's vacuum level. The lines are for this coverage, and include the field of the species in the other cells. In three PBEsol tests outside metals, a quarter of the coverage moved a line by 0.14 to 0.37 eV, or 14 to 27% of the species' change to the vacuum level. A line also depends on its structure: bonds 0.02 Å shorter moved one molecule's Hf 4f by 0.22 eV.", "doubts_on_the_structure": ["Each line's atom is described by its bonds in the structure that was used."], "substrate": {"about": "Its own lines are of a hole on one atom near the clean slab's middle, which is only 4 Å under its outermost atoms, moved by their initial-state shifts to the mean of that element's atoms there.", "binding_energy_eV": {"Si 2p3/2": {"r²SCAN": 104.67, "HSE06": 104.68, "PBEsol": 104.55}, "N 1s": {"r²SCAN": 400.42, "HSE06": 400.44, "PBEsol": 400.55}}, "standard_deviation_of_those_atoms'_levels_in_r²SCAN_eV": {"Si": 0.05, "N": 0.1}, "electronic_permittivity_in_the_slab's_middle_in_r²SCAN": 4.1, "change_of_the_vacuum_level_from_the_clean_face's_in_r²SCAN_eV": 2.28}, "lines": [{"line": "Hf 4f7/2", "atom": "Hf1", "which_is": "Hf in Cl4H5HfN3Ta, bonded to 3 N, and to 4 N of the surface", "atoms_like_it_with_itself": 1, "bond_lengths_ang": {"N": [2.13, 2.16, 2.24], "surface N": [2.1, 2.26, 2.54, 2.6]}, "height_over_the_clean_face's_outermost_heavy_atom_ang": 0.6, "binding_energy_eV": {"r²SCAN": 19.39, "HSE06": 19.35, "PBEsol": 19.02}, "shifts": [{"from": "free HfCl4's Hf bonded to 4 Cl", "eV": {"r²SCAN": -4.87, "HSE06": -4.92, "PBEsol": -4.86}, "initial-state_part_in_r²SCAN_eV": -3.53, "final-state_part_in_r²SCAN_eV": -1.34}], "in_r²SCAN": {"bader_charge_without_and_with_the_hole_e": [2.48, 2.52], "species'_gain_of_bader_electrons_with_the_hole": 0.48, "correction_for_the_hole's_images_already_included_eV": 2.31}}, {"line": "Ta 4f7/2", "atom": "Ta2", "which_is": "Ta in Cl4H5HfN3Ta, bonded to 2 N and 4 Cl", "atoms_like_it_with_itself": 1, "bond_lengths_ang": {"N": [1.9, 2.24], "Cl": [2.34, 2.4, 2.41, 2.42]}, "height_over_the_clean_face's_outermost_heavy_atom_ang": 3.1, "binding_energy_eV": {"r²SCAN": 29.44, "HSE06": 29.42, "PBEsol": 28.86}, "shifts": [{"from": "free TaCl5's Ta bonded to 5 Cl", "eV": {"r²SCAN": -4.41, "HSE06": -4.42, "PBEsol": -4.39}, "initial-state_part_in_r²SCAN_eV": -3.31, "final-state_part_in_r²SCAN_eV": -1.1}], "in_r²SCAN": {"bader_charge_without_and_with_the_hole_e": [2.59, 2.31], "species'_gain_of_bader_electrons_with_the_hole": 0.19, "correction_for_the_hole's_images_already_included_eV": 2.51}}, {"line": "Cl 2p3/2", "atom": "Cl3", "which_is": "Cl in Cl4H5HfN3Ta, bonded to Ta", "atoms_like_it_with_itself": 1, "bond_lengths_ang": {"Ta": [2.4]}, "height_over_the_clean_face's_outermost_heavy_atom_ang": 5.4, "binding_energy_eV": {"r²SCAN": 201.25, "HSE06": 201.26, "PBEsol": 201.3}, "shifts": [{"from": "free TaCl5's Cl bonded to Ta (the mean of 5 such atoms, at 205.97 eV in r²SCAN, which lie from 205.54 to 206.26)", "eV": {"r²SCAN": -4.72, "HSE06": -4.74, "PBEsol": -4.66}, "initial-state_part_in_r²SCAN_eV": -3.88, "final-state_part_in_r²SCAN_eV": -0.84}], "in_r²SCAN": {"bader_charge_without_and_with_the_hole_e": [-0.63, 0.06], "species'_gain_of_bader_electrons_with_the_hole": 0.15, "correction_for_the_hole's_images_already_included_eV": 2.69}}, {"line": "Cl 2p3/2", "atom": "Cl4", "which_is": "Cl in Cl4H5HfN3Ta, bonded to Ta", "atoms_like_it_with_itself": 3, "bond_lengths_ang": {"Ta": [2.42]}, "height_over_the_clean_face's_outermost_heavy_atom_ang": 3.4, "binding_energy_eV": {"r²SCAN": 201.97, "HSE06": 201.97, "PBEsol": 202.01}, "shifts": [{"from": "free TaCl5's Cl bonded to Ta (the mean of 5 such atoms, at 205.97 eV in r²SCAN, which lie from 205.54 to 206.26)", "eV": {"r²SCAN": -4.0, "HSE06": -4.04, "PBEsol": -3.96}, "initial-state_part_in_r²SCAN_eV": -3.15, "final-state_part_in_r²SCAN_eV": -0.85}], "in_r²SCAN": {"bader_charge_without_and_with_the_hole_e": [-0.65, 0.04], "species'_gain_of_bader_electrons_with_the_hole": 0.13, "range_of_the_like_atoms'_initial-state_shifts_from_this_one_eV": [-0.05, 0.26], "correction_for_the_hole's_images_already_included_eV": 2.56}}, {"line": "N 1s", "atom": "N5", "which_is": "N in Cl4H5HfN3Ta, bonded to 2 H and Hf", "atoms_like_it_with_itself": 1, "bond_lengths_ang": {"H": [1.02, 1.02], "Hf": [2.13]}, "hydrogen_bonds": ["accepted from N, 2.17 Å from the H"], "height_over_the_clean_face's_outermost_heavy_atom_ang": 1.2, "binding_energy_eV": {"r²SCAN": 400.98, "HSE06": 400.99, "PBEsol": 401.05}, "shifts": [{"from": "the substrate's own line", "eV": {"r²SCAN": 0.56, "HSE06": 0.55, "PBEsol": 0.5}, "initial-state_part_in_r²SCAN_eV": -0.01, "final-state_part_in_r²SCAN_eV": 0.57}, {"from": "free NH3's N bonded to 3 H", "eV": {"r²SCAN": -4.54, "HSE06": -4.53, "PBEsol": -4.47}, "initial-state_part_in_r²SCAN_eV": -1.72, "final-state_part_in_r²SCAN_eV": -2.82}], "in_r²SCAN": {"bader_charge_without_and_with_the_hole_e": [-1.39, -1.24], "species'_gain_of_bader_electrons_with_the_hole": 0.19, "correction_for_the_hole's_images_already_included_eV": 2.33}}, {"line": "N 1s", "atom": "N6", "which_is": "N in Cl4H5HfN3Ta, bonded to H, Ta and Hf", "atoms_like_it_with_itself": 1, "bond_lengths_ang": {"H": [1.01], "Ta": [1.9], "Hf": [2.16]}, "height_over_the_clean_face's_outermost_heavy_atom_ang": 1.2, "binding_energy_eV": {"r²SCAN": 399.94, "HSE06": 400.02, "PBEsol": 400.08}, "shifts": [{"from": "the substrate's own line", "eV": {"r²SCAN": -0.48, "HSE06": -0.41, "PBEsol": -0.47}, "initial-state_part_in_r²SCAN_eV": -0.14, "final-state_part_in_r²SCAN_eV": -0.34}, {"from": "free NH3's N bonded to 3 H", "eV": {"r²SCAN": -5.58, "HSE06": -5.5, "PBEsol": -5.44}, "initial-state_part_in_r²SCAN_eV": -1.85, "final-state_part_in_r²SCAN_eV": -3.73}], "in_r²SCAN": {"bader_charge_without_and_with_the_hole_e": [-1.41, -1.28], "species'_gain_of_bader_electrons_with_the_hole": 0.17, "correction_for_the_hole's_images_already_included_eV": 2.45}}, {"line": "N 1s", "atom": "N7", "which_is": "N in Cl4H5HfN3Ta, bonded to 2 H, Ta and Hf", "atoms_like_it_with_itself": 1, "bond_lengths_ang": {"H": [1.02, 1.02], "Ta": [2.24], "Hf": [2.24]}, "height_over_the_clean_face's_outermost_heavy_atom_ang": 2.6, "binding_energy_eV": {"r²SCAN": 401.72, "HSE06": 401.78, "PBEsol": 401.73}, "shifts": [{"from": "the substrate's own line", "eV": {"r²SCAN": 1.3, "HSE06": 1.35, "PBEsol": 1.18}, "initial-state_part_in_r²SCAN_eV": 0.68, "final-state_part_in_r²SCAN_eV": 0.62}, {"from": "free NH3's N bonded to 3 H", "eV": {"r²SCAN": -3.8, "HSE06": -3.74, "PBEsol": -3.79}, "initial-state_part_in_r²SCAN_eV": -1.03, "final-state_part_in_r²SCAN_eV": -2.77}], "in_r²SCAN": {"bader_charge_without_and_with_the_hole_e": [-1.43, -1.31], "species'_gain_of_bader_electrons_with_the_hole": 0.19, "correction_for_the_hole's_images_already_included_eV": 2.48}}, {"line": "N 1s", "atom": "N8", "which_is": "surface N bonded to 2 H and Si, and to Hf of the species", "atoms_like_it_with_itself": 3, "bond_lengths_ang": {"H": [1.02, 1.03], "Si": [1.78], "species Hf": [2.26]}, "hydrogen_bonds": ["donated to N, 1.96 Å from the H"], "height_over_the_clean_face's_outermost_heavy_atom_ang": -0.1, "binding_energy_eV": {"r²SCAN": 402.16, "HSE06": 402.21, "PBEsol": 402.15}, "shifts": [{"from": "the substrate's own line", "eV": {"r²SCAN": 1.74, "HSE06": 1.78, "PBEsol": 1.6}, "initial-state_part_in_r²SCAN_eV": 1.24, "final-state_part_in_r²SCAN_eV": 0.5}], "in_r²SCAN": {"bader_charge_without_and_with_the_hole_e": [-1.64, -1.46], "range_of_the_like_atoms'_initial-state_shifts_from_this_one_eV": [-0.14, 0.3], "correction_for_the_hole's_images_already_included_eV": 2.23}}, {"line": "N 1s", "atom": "N9", "which_is": "surface N bonded to 2 Si, and to Hf of the species", "atoms_like_it_with_itself": 1, "bond_lengths_ang": {"Si": [1.69, 1.69], "species Hf": [2.1]}, "height_over_the_clean_face's_outermost_heavy_atom_ang": -1.5, "binding_energy_eV": {"r²SCAN": 399.71, "HSE06": 399.75, "PBEsol": 399.88}, "shifts": [{"from": "the substrate's own line", "eV": {"r²SCAN": -0.71, "HSE06": -0.69, "PBEsol": -0.67}, "initial-state_part_in_r²SCAN_eV": -0.56, "final-state_part_in_r²SCAN_eV": -0.15}], "in_r²SCAN": {"bader_charge_without_and_with_the_hole_e": [-2.15, -1.63], "correction_for_the_hole's_images_already_included_eV": 2.14}}], "agreement_of_the_functionals": {"shifts_whose_sign_they_agree_on": 12, "shifts_whose_sign_they_disagree_on": 0, "their_mean_span": "0.09 eV, or 3% of the shifts' mean size"}, "clean_face's_top_atoms'_binding_energies_in_r²SCAN_eV": ["N bonded to 2 H and Si, 0.0 Å deep: 402.16", "N bonded to H and 2 Si, 1.5 Å deep: 400.95", "N bonded to 3 Si, 1.2 Å deep: 400.59", "N bonded to 3 Si, 2.9 Å deep: 400.64"], "structure": {"about": "In Å, with z along the outward normal. The atoms with lines are numbered, and the rest of the species and the slab's nearest atoms follow.", "cell_ang": [[13.158, 0.0, 0.0], [-6.579, 11.395, 0.0], [0.0, 0.0, 24.0]], "atoms": ["Hf1 0.00 0.00 0.00", "Ta2 0.41 -2.11 2.51", "Cl3 0.78 -1.57 4.81", "Cl4 -1.88 -1.39 2.82", "N5 -1.53 1.34 0.62", "N6 0.20 -2.06 0.62", "N7 0.85 0.04 2.08", "N8 -1.87 -1.08 -0.65", "N9 0.42 -0.08 -2.06", "H -1.25 2.11 1.22", "H -2.31 0.90 1.12", "H 0.15 -2.74 -0.13", "H 0.38 0.62 2.77", "H 1.84 0.14 2.26", "Cl -0.10 -4.38 2.76", "Cl 2.78 -2.53 2.32", "H -2.17 -1.52 0.23", "H -2.56 -0.35 -0.85", "Si -0.59 -0.03 -3.41", "Si 2.10 -0.21 -2.06", "Si -2.18 -2.18 -2.02", "H -0.12 -4.53 -0.40", "H -3.21 2.41 -0.23", "H 0.08 3.04 -0.31", "H 2.29 -1.73 -0.15", "N 0.70 -5.09 -0.56", "N 2.38 -0.76 -0.44", "H 3.15 -0.35 0.07", "N 0.86 2.41 -0.46", "H -1.67 3.15 -1.27", "N -1.44 -3.73 -2.00", "N -3.87 -2.45 -1.87", "N 2.57 -1.07 -3.47", "H 1.17 -5.26 0.31", "N 2.80 1.35 -1.94", "N -1.65 1.34 -3.35", "N -1.65 -1.41 -3.45", "N 0.34 -0.06 -4.89", "N -3.96 0.31 -2.06", "H -1.93 -4.36 -1.36"]}, "run_times": ["the ground state of a slab in VASP, in PBEsol and then r²SCAN and then HSE06, with its answer to a field (172 atoms): 2,122 s on 16 vCPUs (AMD EPYC).", "a core hole of a slab in VASP, in PBEsol and then r²SCAN and then HSE06, 9 runs (172 atoms): 1,234 to 1,982 s each on 16 vCPUs (AMD EPYC, Intel Xeon)."]}